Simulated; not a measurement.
{"formula": "Mn2TiV3(PO4)6", "space_group": "P1", "property": "orbital make-up of the electronic states", "method": {"name": "r²SCAN+U (U = 1.7 eV on Mn, 1.4 eV on Ti and 1 eV on V), with Löwdin's projections of the states", "program": "our DFT code", "known_error": "In our tests on eleven compounds of Cr to Ni, VASP's U, which acts on other orbitals than our DFT code's, gave the d states 1 to 9 points more of the valence edge, in one made the lowest empty state another band's, and moved the d states' centre up by up to 0.4 eV and the anion's p down by up to 0.6 in the five where those were compared, while another choice of orbitals often changes a share by 10 to 60% of itself."}, "notes": ["Our DFT code projects the states on free atoms' orbitals, made orthogonal by Löwdin's method, and our own script averages over energy, so counts and shares are approximate.", "A shell's centre is the mean energy of the middle 80% of its filled states, over all its element's atoms, and its marks are the means around their 10% and 90% points. Its count includes its share of the bonds, so a formally empty shell has one too.", "What a shell has below the lowest energy that is counted, as in the 2s bands of N, O and F, is left out, so its count can be short.", "Energies are from the valence-band top, and states are counted down to −12 eV. A shell may have gaps between its marks, so its centre is a mean and needn't be a level. Weight in a distant band can pull a mark far out, and the centre too.", "The U lowers the filled states of the shell that it acts on and raises the empty ones, so these figures depend on its size.", "The shares of the highest filled and the lowest empty state are means over any states that are degenerate with them. Those within 0.3 eV can differ, since a flatter band nearby can outweigh that state.", "The rest of the states lies in shells that aren't named, such as most elements' outer s, or in no orbital, as between the atoms. Most metals' empty p shells aren't projected on, so their neighbours' counts and shares take in part of that weight.", "The remaining notes are on the crystal's structure and ground state.", "In our tests on oxides, the gap in r²SCAN with a U missed measured ones by 0.5 eV on average, and was about as often too wide as too narrow.", "r²SCAN+U can choose the wrong magnetic order, or give one to a crystal that really has none.", "With a U, an order of the d orbitals can distort a crystal far more than it really does."], "caution": "The crystal's structure or ground state is in some doubt; see the notes after the results.", "structure": {"cell": {"a": 8.528, "b": 8.539, "c": 8.549, "alpha": 90.21, "beta": 119.85, "gamma": 119.78}, "sites": [["Mn", "1a", 0, 0, 0], ["Mn", "1a", 0.0016, 0.4973, 0.4994], ["Ti", "1a", 0.7079, 0.6437, 0.3533], ["V", "1a", 0.2806, 0.8566, 0.1385], ["V", "1a", 0.2888, 0.3513, 0.6439], ["V", "1a", 0.7183, 0.1416, 0.8586], ["P", "1a", 0.2072, 0.457, 0.2518], ["P", "1a", 0.2088, 0.9561, 0.4589], ["P", "1a", 0.4956, 0.7473, 0.9546], ["P", "1a", 0.5, 0.249, 0.0397], ["P", "1a", 0.7892, 0.0424, 0.5388], ["P", "1a", 0.7901, 0.5375, 0.7484], ["O", "1a", 0.0203, 0.7607, 0.4346], ["O", "1a", 0.0377, 0.2635, 0.0903], ["O", "1a", 0.1778, 0.4317, 0.4175], ["O", "1a", 0.1778, 0.9475, 0.2649], ["O", "1a", 0.1851, 0.1163, 0.503], ["O", "1a", 0.1859, 0.6162, 0.1993], ["O", "1a", 0.3142, 0.0879, 0.0475], ["O", "1a", 0.325, 0.5815, 0.7611], ["O", "1a", 0.3695, 0.8039, 0.9874], ["O", "1a", 0.3867, 0.3174, 0.8799], ["O", "1a", 0.4219, 0.9902, 0.6167], ["O", "1a", 0.4348, 0.5046, 0.3175], ["O", "1a", 0.5633, 0.4928, 0.6814], ["O", "1a", 0.577, 0.0112, 0.379], ["O", "1a", 0.6089, 0.6821, 0.1168], ["O", "1a", 0.6247, 0.1915, 0.0066], ["O", "1a", 0.6736, 0.4136, 0.2347], ["O", "1a", 0.6803, 0.91, 0.9466], ["O", "1a", 0.8077, 0.8804, 0.4925], ["O", "1a", 0.8163, 0.3817, 0.8085], ["O", "1a", 0.8196, 0.0517, 0.7323], ["O", "1a", 0.822, 0.5594, 0.5843], ["O", "1a", 0.9619, 0.7318, 0.9108], ["O", "1a", 0.9801, 0.2366, 0.5646]], "relaxed_in": "r²SCAN+U (U = 1.7 eV on Mn, 1.4 eV on Ti and 1 eV on V)", "starting_structure": "a calculated one from the Materials Project"}, "values": {"filled_shells": {"Mn 3d": {"electrons_per_atom": 5.1, "centre_eV": -3.26, "lower_mark_eV": -5.7, "upper_mark_eV": -1.5}, "Ti 3d": {"electrons_per_atom": 1.9, "centre_eV": -5.79, "lower_mark_eV": -9.1, "upper_mark_eV": -3.0}, "V 3d": {"electrons_per_atom": 3.0, "centre_eV": -3.11, "lower_mark_eV": -7.9, "upper_mark_eV": -0.1}, "P 3p": {"electrons_per_atom": 1.0, "centre_eV": -6.94, "lower_mark_eV": -8.2, "upper_mark_eV": -4.0}, "O 2p": {"electrons_per_atom": 5.0, "centre_eV": -4.72, "lower_mark_eV": -8.3, "upper_mark_eV": -2.3}}, "shares_within_0.3_eV_of_the_valence_band_top_percent": {"V 3d": 75, "O 2p": 21, "P 3p": 1, "the rest": 3}, "shares_within_0.3_eV_of_the_conduction_band_bottom_percent": {"V 3d": 75, "O 2p": 20, "P 3p": 1, "the rest": 3}, "shares_of_the_highest_filled_state_percent": {"V 3d": 71, "O 2p": 25, "P 3p": 1, "Mn 3d": 1, "the rest": 2}, "shares_of_the_lowest_empty_state_percent": {"V 3d": 75, "O 2p": 20, "P 3p": 1, "the rest": 3}}, "ground_state": {"method": "r²SCAN+U", "program": "our DFT code", "energy_above_hull_meV_per_atom": 5, "magnetic_order": "antiferromagnetic", "kind_of_order_is_decided_in_this_method": false}, "notes_on_the_results": {"notes": ["The remaining notes are on the crystal's structure and ground state.", "The crystal's structure is within 0.1 Å of space group R3.", "The crystal's relaxation began in space group R3 with 36 atoms in the primitive cell, and didn't keep that symmetry.", "The magnetic order is undecided, since the lowest states are too close to rank with confidence.", "The electrons with a U may settle in several states, and this is the lowest that a search found in this cell."]}, "run_times": {"this_property": ["Our DFT code, r²SCAN+U single point with density of states (72 atoms, 60 k-points, 256-point k-mesh for the density of states, spin-polarised): 69 min on 16 vCPUs (AMD EPYC)."]}}